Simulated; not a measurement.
{"formula": "La2CoZnN", "space_group": "P4/mmm", "property": "magnetocrystalline anisotropy and orbital moments", "method": {"name": "r²SCAN with spin–orbit coupling, in the projected form, by second variation, summed by tetrahedra", "program": "dft", "known_error": "On 20 ferromagnetic metals in our tests, given their measured structures and orders, it had the measured easy direction for 16 and the anisotropy constant within a factor of two for 10, but another order can reverse its sign. r²SCAN has no unique form for spins that can tilt. On 60 random magnets with small cells, in the DFT code but with smearing, older PAW data and coarser k-meshes, the spin–orbit part in its multicollinear form, which we trust less, differed from the projected form's by a median of 21%, and had the other sign for 6. In the projected form, second variation came within 10% of self-consistent runs for 56 of the 58 of those that had both."}, "notes": ["The anisotropy is for 0 K, and includes the dipolar energy. We haven't tested the orbital moments against measurements.", "The remaining notes are on the crystal's structure and ground state.", "r²SCAN can give a metal moments that are too large, or that the real one lacks, and can choose the wrong order.", "r²SCAN puts the magnetic metals Cr, Fe and Co too low in energy beside many of their compounds, so this crystal's energy above the hull may be too high."], "caution": "Some of these results are doubtful; see the notes after them.", "values": {"anisotropy_constant_MJ_per_m3": 0.039, "anisotropy_energy_meV_per_magnetic_atom": 0.025, "easy_axis": "c", "direction_is_clear_of_the_k_point_error": true, "spin_magnetisation_T": 0.19, "orbital_moments_μB": {"spins along c": {"La": -0.005, "Co": 0.083, "N": -0.002}, "spins along a": {"La": -0.006, "Co": 0.065, "N": 0.003}}}, "structure": {"cell": {"a": 5.272, "c": 3.672}, "sites": [["La", "2e", 0, 0.5, 0.5], ["Co", "1a", 0, 0, 0], ["Zn", "1c", 0.5, 0.5, 0], ["N", "1b", 0, 0, 0.5]], "relaxed_in": "r²SCAN", "starting_structure": "a calculated one from the Alexandria database"}, "ground_state": {"method": "r²SCAN", "program": "dft", "energy_above_hull_meV_per_atom": 111, "magnetic_order": "ferromagnetic"}, "notes_on_the_results": {"notes": ["Spin–orbit coupling is added to the collinear state by second variation. In r²SCAN the spin moments within atomic spheres are Co 1.58, Zn 0.05, N 0.16 μB.", "The easy axis is c. Spins at right angles to it, along a, cost 0.0251 meV per magnetic atom more, so K = 0.0394 MJ/m³, to within about 0.0166 from the k-points and how they are summed.", "In meV per magnetic atom, the energy along a less that along c is made of +0.0049 from spin–orbit coupling in second variation with smearing, −0.0004 from removing the smearing and +0.0206 from the dipolar fields between the atoms (without a sample's shape). Half the change in each element's spin–orbit energy is La +0.0243, Co +0.0437, Zn −0.0487, N −0.0182. That splits what two elements cause together equally between them, and would add up to the first part if second order were exact.", "Orbital moments are means over a site's atoms, projected on orthogonalised (Löwdin) atomic orbitals, in second variation, and positive where parallel to the atom's spin.", "The anisotropy field 2|K|/M would be 0.53 T and the hardness 1.19, but no field, magnetic hardness or energy product is given as a value where μ₀M is under 0.2 T.", "The elements' parts nearly cancel, so second variation may be far off a self-consistent result.", "The dipolar part is summed over the spin density of the run without spin–orbit coupling. It leaves out each atom's field on itself, taking an atom to be all the points that lie nearest to it. With touching spheres as the atoms, it would be +0.0197 meV per magnetic atom, in place of +0.0206.", "In its projected form, r²SCAN sees the spin density only along the direction that is being tested, so a tilt of the spins away from that direction has no exchange field.", "By the DFT code's own check, second variation's spin–orbit part may be off even in sign, through terms of higher order in the coupling or too coarse a k-mesh.", "The finest k-mesh has 3,456 points. The directions' energies are summed on it by tetrahedra, which have no smearing but converge more slowly with the k-mesh. The density, the spin and orbital moments and the elements' shares have a Gaussian smearing of 0.1 eV. The PAW data and the cutoff, of 561 eV, are the defaults of the DFT code."]}, "run_times": {"this_property": ["r²SCAN single point (5 atoms, 432 k-points, spin-polarised): 20 s on 4 vCPUs (Intel Xeon).", "NumPy and SciPy, dipolar sum over the spin density: 3 s on 4 vCPUs (Intel Xeon).", "r²SCAN single point with force-theorem magnetic anisotropy, continued from the converged state (5 atoms, 432 k-points, 3,456-point k-mesh for the non-self-consistent bands, spin-polarised): 2.0 min on 4 vCPUs (Intel Xeon).", "Together these used 9.4 vCPU-minutes."]}}